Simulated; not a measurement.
{"formula": "Tc", "space_group": "P6_3/mmc", "property": "the elastic constants, and the bulk, shear and Young's moduli", "method": {"name": "small strains, starting from the crystal as relaxed in optB88-vdW", "program": "VASP 6.6.1", "run_in": "optB88-vdW", "as_run": ["VASP strained the relaxed crystal, in optB88-vdW."], "in_general": "The cell is strained slightly along each independent direction, its atoms are relaxed, and the elastic constants are read from the stresses, in the ground state's own method and magnetic order. The moduli are Hill's means for a dense polycrystal at 0 K. They say how a perfect crystal gives at first, and nothing of when it yields or breaks. Our DFT code, VASP or ABINIT gives the forces and stresses, and our own scripts fit the constants to them. Outside our DFT code they also relax the atoms, and they correct VASP's stress for its cutoff."}, "notes": ["VASP strained the relaxed crystal, in optB88-vdW."], "structure": {"cell": {"a": 2.756, "c": 4.401}, "sites": [["Tc", "2c", "1/3", "2/3", 0.25]], "relaxed_in": "optB88-vdW", "starting_structure": "a measured one from the Crystallography Open Database"}, "values": {"bulk_modulus_in_GPa": 299, "shear_modulus_in_GPa": 136, "Young's_modulus_in_GPa": 354}, "notes_on_the_results": {"notes": ["Elastic constants in GPa (atoms relaxed under strains of about 2%, x along a and y in the plane of a and b): C₁₁ = 484, C₁₂ = 225, C₁₃ = 182, C₃₃ = 543, C₄₄ = 125.", "A polycrystal, by Hill's mean: bulk modulus 299 GPa, shear modulus 136 GPa, Young's modulus 354 GPa, Poisson's ratio 0.30."]}, "run_times": {"this_calculation": ["The learned potential PET-OMat, finite-difference Hessian to precondition DFT's relaxation, 4 runs (2 atoms): 1 to 10 s each on 4 vCPUs (AMD EPYC), summing to 21 s.", "VASP, optB88-vdW relaxation in a fixed cell for the elastic constants, 4 runs (2 atoms, 17,100 k-points): from 71 s (1 step) to 35 min (8 steps) on 16 vCPUs, summing to 68 min.", "Together these used 18 vCPU-hours."]}}